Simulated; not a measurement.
{"formula": "Ga7AlP8", "space_group": "F-43m", "property": "surface energy and band edges", "of": {"face": "(1 0 0)", "termination": "half a plane of Ga, with 4 P at 1.36 Å beneath it as cut"}, "method": {"name": "r²SCAN on a slab, with HSE06 for the band edges that are marked so", "program": "dft", "known_error": "In our tests on ten faces, ionisation energies were on average 0.4 eV off in HSE06 and 0.8 in r²SCAN, and up to 1.1 and 1.7 too low (MgO), and seven faces' affinities 0.3 and 0.4 eV off on average, and up to 0.9 and 1.2; the surface energy is untested."}, "notes": ["The band edges are the crystal's own, and leave out the face's states in the gap.", "The cut leaves half of one plane on each side, and a face that ends in a whole plane can have very different values.", "The cut breaks 13.4 Ga–P (2.36 Å) bonds per nm², for the two new faces together.", "The slab is bare and stoichiometric. A learned potential (PET-OMat) chose its cut and starting positions, from which r²SCAN relaxed it, with its middle held. A reconstruction may have been missed.", "The remaining notes are on the crystal's structure and ground state.", "The gap in r²SCAN is typically 20 to 30% too narrow, by our tests."], "caution": "Some of these results are doubtful; see the notes after them.", "structure": {"cell": {"a": 10.912}, "sites": [["Ga", "4a", 0, 0, 0], ["Ga", "24g", 0.0001, 0.25, 0.25], ["Al", "4b", 0.5, 0.5, 0.5], ["P", "16e", 0.375, 0.375, 0.375], ["P", "16e", 0.875, 0.875, 0.875]], "relaxed_in": "r²SCAN", "starting_structure": "an ordered model of a disordered alloy, made by putting other elements into a structure from the Materials Project or the Crystallography Open Database and relaxing it with the learned potential PET-OMat", "slab": {"atoms": 48, "thickness_A": 16.4, "surface_cell": {"a": 7.72, "b": 7.72, "gamma": 90.0}}}, "values": {"surface_energy_J_per_m2": 1.25, "ionisation_energy_eV": 5.14, "electron_affinity_eV": 3.28, "ionisation_energy_hse06_eV": 5.34, "electron_affinity_hse06_eV": 3.08, "gap_at_face_eV": 1.25, "empty_surface_states_below_conduction_bottom_eV": 0.61, "tensile_surface_stress_averaged_over_directions_N_per_m": -0.1, "outer_atoms_move_out_from_slab_middle_A": {"Ga": -1.07}}, "ground_state": {"method": "r²SCAN", "program": "dft", "energy_above_hull_meV_per_atom": 2, "magnetic_order": "none"}, "notes_on_the_results": {"notes": ["Relaxing moves Ga atoms by up to 1.1 Å, so the values are of a face that has rearranged, and may no longer end as it was cut."]}, "run_times": {"this_property": ["The learned potential PET-OMat, first guess at the structure, which DFT may not use (16 atoms): 8 s on 4 vCPUs (AMD EPYC).", "The learned potential PET-OMat, screening and relaxations of candidate slabs, 4 runs (at most 128 atoms): from 77 s (1 face) to 2.6 min (7 faces) on 16 vCPUs, summing to 7.0 min.", "r²SCAN single point, 14 runs: from 9 s (48 atoms, 9 k-points, cell with vacuum) to 4.6 min (96 atoms, 49 k-points, cell with vacuum) on 16 vCPUs (AMD EPYC), summing to 22 min.", "r²SCAN single point, 10 runs: from 15 s (16 atoms, 36 k-points) to 1.8 min (16 atoms, 539 k-points) on 4 vCPUs (AMD EPYC), summing to 5.5 min.", "r²SCAN single point (192 atoms, 20 k-points, cell with vacuum): 5.5 min on 32 vCPUs (AMD EPYC).", "r²SCAN relaxation in a fixed cell, 4 runs (cell with vacuum): from 11 s (32 atoms, 9 k-points, 5 steps) to 46 s (80 atoms, 6 k-points, 4 steps) on 16 vCPUs (AMD EPYC), summing to 96 s.", "r²SCAN single point with band energies, 2 runs (cell with vacuum): 28 s (48 atoms, 9 k-points, bands at 11 k-points) and 87 s (80 atoms, 6 k-points, bands at 14 k-points) on 16 vCPUs (AMD EPYC).", "r²SCAN single point with band energies (16 atoms, 3×3×3 k-mesh, bands at 1 k-point): 7 s on 4 vCPUs (AMD EPYC).", "HSE06 single point with band energies (16 atoms, 3×3×3 k-mesh, bands at 2 k-points): 21 s on 16 vCPUs (AMD EPYC).", "HSE06 single point, 2 runs (4 k-points, cell with vacuum): 3.3 min (32 atoms) and 8.5 min (48 atoms) on 16 vCPUs (AMD EPYC).", "Together these used 15 vCPU-hours.", "These runs were for 6 cuts of its faces together."]}}